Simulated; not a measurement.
{"step": "SiHBr3* → SiBr3* + H*", "face": "TaSi₂(10-12)", "about": "Part of a network of reactions for the thermal atomic layer deposition of TaSi2 on itself. The slab was cut from the crystal at rev-vdW-DF2's lattice (a = 4.800, c = 6.586 Å), and is 7.6 Å thick, with its lowest 52% of atoms held and Si outermost. In rev-vdW-DF2 it had the lowest surface energy of 24 endings of 6 low-index faces that aren't polar, each in its smallest cell, at chemical potentials midway between those of the film's equilibria with its two neighbouring solids. In rev-vdW-DF2's tests of this slab with Cl, CO and an adatom, a finer k-mesh than the energies' moved an energy of adsorption by up to 0.009 eV (0.6%), a wider cell (where the site was the same) by 0.01 eV (0.7%), and more held layers by 0.06 eV (3.8%), where the percentages are of those energies' mean size.", "method": "Plane-wave PAW DFT in our DFT code. rev-vdW-DF2 made the structures and vibrations, from starts that learned potentials proposed, and r²SCAN+rVV10, optB88-vdW and RPBE are single points on those structures. optB88-vdW is close kin to rev-vdW-DF2, so their agreement shows little, and RPBE has no dispersion, so it binds large fragments too weakly. A star marks what is adsorbed. Each fragment is alone in its cell on a clean face, where a film that grows is crowded and rough. Energies are electronic, with no zero-point energy unless they say so. The slab is Ta27Si60, with its lowest 45 atoms held, in a cell of 1.53 nm² by 25 Å, with a dipole correction. Its k-mesh is 2×2 shifted for structures and 3×3 shifted for energies, which are extrapolated from a Gaussian smearing of 0.2 eV. Each energy had a search for lower electronic states. rev-vdW-DF2's also tested for a magnet, and the other methods have spin only where it found one. Wavenumbers are with the slab held still, so by the reduced mass the stretch of a bond to one of its atoms is too low, by up to about half where that atom is much the lighter. Reactants and products are each at their lowest found, and apart, from runs that aren't among those timed here. For a metal complex that any cycle doses, a whole silane, H2, O2, O3 and N2O, that is only among the forms in which it lands from the gas. Free molecules and solids were relaxed in rev-vdW-DF2 too, in cells and meshes of their own, and each method has one cutoff for them and the slab. Atoms count as bonded within 1.22 times the sum of their covalent radii plus 0.1 Å, and hollows of different stacking aren't told apart.", "search": "The learned potential PET-MAD began 18 scans and 40 guesses with the bonds half made, and refined the lowest, which it also tried at 24 other places. Another learned potential climbed from 32 copies of the lowest tops. DFT tried 4 of the lowest paths, and a lower one may exist. Moves between sites and conformers are taken to be faster than the step. One calculator jumped between all these structures, which is the likely cause of any warning on its trajectory's energy.", "known_errors": ["Against 15 barriers of small molecules on Ru, Rh, Ir and NiAl, derived from measurements (three are those of functionals that match molecular beams, one of them RPBE), the mean absolute error was 0.41 eV (46% of the mean size) in rev-vdW-DF2, 0.50 (55%) in r²SCAN+rVV10, 0.35 (39%) in optB88-vdW and 0.16 (18%) in RPBE. On average rev-vdW-DF2 put the 7 from the gas 0.56 eV (77%) too low, the 5 splittings on the surface 0.29 eV (31%) too low and the 3 recombinations 0.28 eV (22%) too high. In rev-vdW-DF2, 29 differences between them of over 0.2 eV (0.87 on average) were 58% off, and 86% had the right sign. So rev-vdW-DF2 missed our pass mark (0.2 eV and 25%, with differences under 50% off and 85% right in sign). RPBE met it. Trends between faces are barely tested. No measured case had a halogen, a precursor or a large ligand, or was on Mo or a silicide.", "A random 162 steps were searched again on PET-MAD alone, about three times as hard and from another seed. In rev-vdW-DF2 its top was over 0.1 eV lower (about 14% of a typical barrier) in 24, and that much higher in 11. Only 10 of the lower ones were converged saddles that lead to the products, and those were at most 0.5 eV lower.", "As a test of the program alone, VASP made r²SCAN+rVV10 single points on the same structures for 1099 steps of smaller fragments without spin. Its barriers differed from our DFT code's by a mean 0.004 eV (0.6% of their mean size), and by at most 0.03."], "outcome": "The top is a saddle that was converged on DFT's forces, with a negative curvature along its mode. DFT relaxations from its two sides gave the structures before and after it. Those could stop at 0.05 eV/Å, so either may be a shelf and no true minimum. The saddle's mode hardly changes the reacting Si–H distance, so it's mainly another motion, such as a turn, a slide or an approach to the slab.", "top_above_the_reactants_eV": {"rev-vdW-DF2": 0.08, "r²SCAN+rVV10": 0.06, "optB88-vdW": 0.14, "RPBE": 0.18, "range": "0.12 eV, 104% of their mean size (0.08 eV without RPBE)"}, "top_above_the_free_molecule_eV": {"rev-vdW-DF2": -0.42, "r²SCAN+rVV10": -0.45, "optB88-vdW": -0.48, "RPBE": 0.44, "range": "0.92 eV, 206% of their mean size (0.06 eV without RPBE)", "signs": "differ, but only by RPBE's"}, "reaction_energy_eV": {"rev-vdW-DF2": -1.01, "r²SCAN+rVV10": -1.0, "optB88-vdW": -0.85, "RPBE": -0.59, "range": "0.42 eV, 49% of their mean size (0.16 eV without RPBE)", "signs": "agree"}, "rates": {"about": "By transition-state theory, at kT/h over the highest in free energy of the top and the two sides, with no tunnelling, diffusion or count of equivalent paths. Where two fragments meet, a constant is per site, and is to be multiplied by both coverages. The adsorbate's atoms vibrate harmonically on a rigid slab, with imaginary modes and those under 50 cm⁻¹ raised to that, which understates the entropy of what is loosely bound.", "°C": [200, 300, 400], "forward": {"rev-vdW-DF2_zero_point_change_to_the_top_eV": -0.03, "rev-vdW-DF2_prefactor_over_the_top_at_300_°C_per_s": "1.5e+12", "log10_rate_constant_per_s": {"rev-vdW-DF2": [11.7, 11.8, 11.9], "r²SCAN+rVV10": [11.9, 12.0, 12.0], "optB88-vdW": [11.1, 11.3, 11.4], "RPBE": [10.6, 10.9, 11.1], "range": [1.3, 1.1, 0.9], "range_without_RPBE": [0.8, 0.7, 0.6]}}, "backward": {"rev-vdW-DF2_zero_point_change_to_the_top_eV": 0.02, "rev-vdW-DF2_prefactor_over_the_top_at_300_°C_per_s": "3.3e+12", "log10_rate_constant_per_s": {"rev-vdW-DF2": [0.7, 2.8, 4.2], "r²SCAN+rVV10": [1.0, 3.0, 4.4], "optB88-vdW": [1.8, 3.6, 5.0], "RPBE": [4.1, 5.6, 6.6], "range": [3.4, 2.8, 2.4], "range_without_RPBE": [1.1, 0.8, 0.8]}}, "from_the_gas": {"about": "Of an ideal gas that is trapped at every collision, and then either leaves or takes this step, on 15 sites a nm².", "collisions_per_site_and_s_at_10_Pa": [4900.0, 4500.0, 4100.0], "log10_chance_per_collision": {"rev-vdW-DF2": [-0.6, -1.1, -1.5], "r²SCAN+rVV10": [-0.4, -0.9, -1.3], "optB88-vdW": [-0.2, -0.7, -1.1], "RPBE": [-9.6, -8.6, -7.9], "range": [9.4, 7.9, 6.8], "range_without_RPBE": [0.4, 0.4, 0.4]}}}, "in_rev-vdW-DF2": {"apart": {"SiHBr3*": "no bond to the slab", "SiBr3*": "Si to 1 Ta; Br to 1 Ta", "H*": "H to 1 Si and 1 Ta"}, "along_the_path": {"before": {"eV_against_the_top_on_the_structures_mesh": -0.02, "parting_Si2–H3_Å": 1.52, "bonded": "H to 1 Ta"}, "top": {"eV_against_the_top_on_the_structures_mesh": 0.0, "parting_Si2–H3_Å": 1.53, "bonded": "H to 1 Ta"}, "after": {"eV_against_the_top_on_the_structures_mesh": -0.5, "parting_Si2–H3_Å": 2.16, "bonded": "Si to 1 Ta; H to 1 Si and 1 Ta"}}, "at_the_top": {"bonds_to_the_slab_Å": {"H3–Ta(s)": [2.01]}, "own_bonds_Å": {"Br1–Si2": 2.22, "Si2–H3": 1.53, "Si2–Br4": 2.21, "Si2–Br5": 2.22}, "bader_charge_e": -0.1, "bader_charges_e": {"Br1": -0.63, "Si2": 2.46, "H3": -0.66, "Br4": -0.63, "Br5": -0.63}, "work_function_eV": {"clean": 4.94, "with_it": 4.78}, "d_band_centre_of_the_bonded_atoms_when_clean_eV": 0.62, "largest_move_of_a_slab_atom_Å": 0.09, "wavenumbers_cm-1": "41i 5i 18 21 45 65 105 108 129 273 452 459 492 787 1922", "structure_Å": "Br1 0.00 0.00 3.53; Si2 -1.96 -0.51 2.63; H3 -1.79 0.10 1.23; Br4 -3.60 0.69 3.51; Br5 -2.36 -2.67 2.91; Ta(s) -1.91 -0.37 -0.72"}}, "notes": ["SiHBr3* is taken as it lands from the gas, with no full bond from its Si to the slab. A form with one may be much lower, and may be the one in which it lands on another face.", "In RPBE the reactant lies above the free molecule at this structure, so that method's rates here mean little."], "run_times": ["a search for a fragment's poses with the learned potential PET-MAD (92 atoms): 307 s on 16 vCPUs (AMD EPYC).", "a search for a step's saddles with the learned potential PET-MAD (92 atoms): 1,920 s on 16 vCPUs (AMD EPYC).", "rev-vdW-DF2 search for a saddle and its ends in our DFT code, with the learned potential PET-MAD choosing the steps, 2 runs (92 atoms): 484 to 981 s each on 16 vCPUs (AMD EPYC).", "rev-vdW-DF2 relaxation of a slab in our DFT code (87 atoms): 36 s on 16 vCPUs (AMD EPYC).", "rev-vdW-DF2 single point on a slab in our DFT code, with a search for lower electronic states, 3 runs (87 to 92 atoms): 24 to 426 s each on 16 vCPUs (AMD EPYC).", "r²SCAN+rVV10 single point on a slab in our DFT code, with a search for lower electronic states, 2 runs (87 to 92 atoms): 135 to 265 s each on 16 vCPUs (AMD EPYC).", "optB88-vdW single point on a slab in our DFT code, with a search for lower electronic states, 2 runs (87 to 92 atoms): 43 to 91 s each on 16 vCPUs (AMD EPYC, Intel Xeon).", "RPBE single point on a slab in our DFT code, with a search for lower electronic states, 2 runs (87 to 92 atoms): 48 to 67 s each on 16 vCPUs (AMD EPYC).", "searches for saddles and their ends with a learned potential, and not DFT (92 atoms): 22 s on one shared H100.", "rev-vdW-DF2 force constants of an adsorbate by finite differences in our DFT code (92 atoms): 691 s on 16 vCPUs (AMD EPYC)."]}